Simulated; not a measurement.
{"formula": "InS", "space_group": "Pnnm", "property": "a calculation that gave no result", "of": {"calculation": "a search for hops in a learned potential", "settings": {"ion": "S", "by": "interstitial"}}, "method": {"name": "a search for hops in a learned potential, for the crystal as relaxed in r²SCAN", "program": "UPET 0.3.1, and the DFT code"}, "notes": ["The remaining notes are on the crystal's structure and ground state.", "The gap in r²SCAN is typically 20 to 30% too narrow, by our tests."], "structure": {"cell": {"a": 4.706, "b": 10.657, "c": 3.964}, "sites": [["In", "4g", 0.124, 0.1194, 0], ["S", "4g", 0.042, 0.6552, 0]], "relaxed_in": "r²SCAN", "starting_structure": "a calculated one from the Materials Project"}, "ground_state": {"method": "r²SCAN", "program": "dft", "energy_above_hull_meV_per_atom": 0, "magnetic_order": "none"}, "notes_on_the_results": {"notes": ["No barrier is given for interstitial S, since the learned potential PET-MAD lets the extra S bond to another, as a neutral atom would and an ion wouldn't, so it may have missed the ion's own hops. So DFT had no sound path to calculate. The search ran in the learned potential PET-MAD, in a supercell of 64 atoms that repeats every 12.3 Å, with the crystal's lattice held. The interstitial and its saddles were then relaxed again in a cell of 320 atoms (21.3 Å), whose energies are given. The potential has no notion of charge. The interstitial can rest in several forms. Form A is at (0.91, 0.03, 0.21), with 2 In at 2.33 Å and 3 S at 3.05 to 3.45 Å. Form B, which is 0.87 eV higher, is at (0.21, 0.40, 0.00), with 2 In at 2.74 Å and 1 S at 2.02 Å. Form C, which is 0.95 eV higher, is a pair of S atoms 2.03 Å apart that share one S site. Form D, which is 0.97 eV higher, is a pair of S atoms 2.02 Å apart that share one S site. Form E, which is 0.97 eV higher, is a pair of S atoms 2.05 Å apart that share one S site. Energies are counted from the interstitial's lowest form. The interstitial's lowest hops are one from form A to form A, of 1.01 Å in the ab plane, with its saddle at 0.01 eV; one from form A to form A, of 1.66 Å along c, at 0.10 eV; one from form B to form E, in which 2 atoms move together, by 1.12 and 0.88 Å, at 1.00 eV; one from form B to form D, in which 2 atoms move together, by 2.13 and 0.86 Å, at 1.05 eV in the smaller cell; one from form A to form A, of 2.51 Å, at 1.06 eV. A saddle that is given only for the smaller cell couldn't be followed into the larger. Of 40 candidate hops, 26 were followed to a saddle. The search dropped 11 of the 40 beforehand, for lying over about 5 eV halfway or for sliding to another resting place. As the potential relaxes them, without DFT, the hops that it followed to a saddle cross the crystal along c at 1.06 eV. That figure doesn't count as a value. Every barrier, place, length and energy here, but the perfect crystal's, comes from structures that the learned potential relaxed and DFT didn't. In the supercell the potential has 0.97 eV for the saddle that limits its own easiest path, and on the same structures, with no atom moved, a second potential, PET-OMat, has 0.74 eV.", "The remaining notes are on the crystal's structure and ground state.", "The crystal's relaxation began in space group P2_1/c with 8 atoms in the primitive cell, and ended within 0.03 Å of the higher symmetry of space group Pnnm."]}, "run_times": {"this_calculation": ["The learned potential PET-MAD, relaxations and nudged elastic bands for an interstitial's hops, then single points of the smaller cell in PET-OMat (65 atoms, at least 26 paths, minima and saddles relaxed again with 321 atoms): 2.8 h on 16 vCPUs (AMD EPYC)."]}}